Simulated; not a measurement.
{"property": "capture of carriers at a defect's level", "host": "α-Al₂O₃", "formula": "Al2O3", "space_group": "R-3c", "defect": "La on a site of Al next to an interstitial Cu", "symbol": "La_Al–Cu_i", "level": "(0/-1)", "method": "Every value is calculated by DFT, and not measured, in our plane-wave PAW DFT code. Each is under its method's name: the screened hybrid HSE06; DD-r²SCAN, which is r²SCAN with a share of 1/ε∞ = 0.322 of unscreened exact exchange; the middle-range hybrid HISS; or plain r²SCAN, whose gap is too narrow. The cell has 190 sites, on r²SCAN's lattice, with one mean-value k-point and smooth cutoffs centred on 510 eV (HSE06 and HISS) and 540 eV (DD-r²SCAN and r²SCAN). Each charge's start came from a search of many sites, shapes and spins in r²SCAN and HSE06, on an earlier build. HSE06 relaxed those starts. To find two states that a downhill path joins, one charge's structure is then given the other charge and relaxed. Each method relaxed both states at those spins, and followed each along the line through the minima, with closed shells kept unpolarised. Lower electronic states were searched for at both minima's structures, and not at the other points. The points take a looser SCF tolerance than the default, which moved a test's energy by under 0.2 meV. Where the carrier leaves its orbital on the defect, the difference of the two curves is extended as a straight line. Levels have Kumagai and Oba's correction (Phys. Rev. B 89, 195205), and count from that method's own band edges. The ions beyond the cell are added, as a second vibration that a point charge displaces, to the relaxation energies, Huang–Rhys factors, light, barriers and cross-sections. Cross-sections follow Alkauskas, Yan and Van de Walle (Phys. Rev. B 90, 075202), on each method's anharmonic curves. All take HSE06's electron–phonon coupling with the bands within 26 meV of the edge, uncorrected for the cell's charge, and a point charge's Sommerfeld factor at HSE06's harmonic mean mass. That analysis is by our own code. There is no spin–orbit coupling, dispersion term, vibrational entropy or narrowing of the gap by vibrations.", "lab_check": {"result": "This kind missed most of the marks that were set before it was compared with measurements. Only its levels passed. The figures are HSE06's, mostly for Si, Ge and GaN, and no gate oxide or silicon nitride was checked.", "levels": "Passed in HSE06 and DD-r²SCAN, and missed in the other two. 55 of 57 were found, and missed by 0.13 eV on average (10% of the gap), and by up to 0.67. DD-r²SCAN's missed by 0.13, HISS's by 0.18 and r²SCAN's by 0.28. Differences within a host missed by 0.14 eV, which is 90% of their mean size, though those over 0.2 eV had the right sign in 93% of pairs. The only three in oxides (Ga₂O₃ and ZnO) were all about 0.4 eV too shallow (34 to 71% of their depth). HSE06's gaps of GaN and AlN are 8% too narrow, and the other hybrids' 5 to 16% too wide. Oxides' gaps may be further off.", "relaxation_energies": "Missed. 20 were too large by 0.17 eV on average (53% of the measured mean), as an offset and not a factor, and the other hybrids' were larger still. In GaN about 0.07 eV of that comes from how the measured ones are defined. Changes within a host were good to 28%, and those over 0.1 eV had the right sign in 96% of pairs. Ten phonon energies were 37% too low, largely as they leave out the ions beyond the cell.", "light": "Missed. All 16 energies were too low, by 0.45 eV on average (17%; DD-r²SCAN's missed by 12% and HISS's by 11%) and by up to 1.3 in ZnO, though changes over 0.2 eV within a host all had the right sign. Ten widths in GaN were within 11% on average, but their order was unreliable.", "cross_sections": "Missed badly. 30 of 44 got a value. The 16 that release under three times their relaxation energy were off by a median factor of 10, and by up to 10⁵. The other 14 were off by a median factor of about 6,000, and by up to 10¹⁰ or more, nearly all too low, as were all 7 at attractive centres.", "barriers": "Missed. The cross-sections' own had a value for only 11, which missed by 0.02 eV on average, or as much as their size. Of the 16 classical barriers on the curves, 8 were under 0.1 eV, and the rest were 0.12 to 2.3 eV. So a high barrier or a small cross-section here doesn't show that the real capture is slow."}, "known_error": "A random sample, of 69 levels of 25 defects, was repeated in HSE06 in a cell about twice as large, at one k-point. In gaps over 2 eV the levels moved by 0.3% of the gap on average, the relaxation energies by 1.5% of their mean and the barriers by 5% of theirs. In narrower gaps those were 1.3%, 7% and 27%, the last mostly in a few cases. Cross-sections typically moved under twofold, but at worst by over 10⁵ (in Ge). By the later, fuller set of those repeats, about one in nine distances between the minima, and one in seven Huang–Rhys factors, moved by 10% or more. Searching 26 crossings in all coordinates changed their barriers by about 20% of their mean, and lowered 5 by over 0.1 eV. In a small cell, VASP's HSE06 repeated 172 sums of the two relaxation energies to 0.3% of their mean in the wider gaps, and to 0.5% in the narrower. In one more it ended in another electronic state, and was 55% higher. A barrier that rests on an extended curve is rough. Searching 61 defects again, with three times the random moves, found a lower state at 7 of their 183 stable charges (4%).", "definitions": "Q is the mass-weighted distance along the straight line from the higher charge's minimum (x = 0) to the lower's (x = 1). A charge's relaxation energy is its energy at the other's structure above its own minimum. Its phonon energy is from the cell's curvature along Q about that minimum, and its Huang–Rhys factor counts the phonons in its relaxation. A barrier on the curves is the least classical energy at which the two states meet, with the carrier at its band's edge. Tunnelling or a crossing off the line can make a real activation energy far lower, and a repulsive centre's field adds to it. Marcus's is (released − λ)²/4λ, for the mean relaxation energy λ, where the two are within twofold. A capture is inverted if it releases more than the final charge's relaxation energy. Light's energies are vertical ones, between the level and that band's edge. They're given where they lie in the gap and both charges keep the carrier on the defect, and don't show that it glows. A width is at half height, for a Gaussian. It takes one vibration along the line for all those in the cell, and so is narrower than they would give wherever soft and stiff ones both take part. A cross-section is for direct capture by many phonons alone, into one final structure, and is the coefficient over √(3kT/m), with the density-of-states mass. It leaves out capture through excited or hydrogen-like states, other vibrations, Auger capture and light, so a real one can be far larger. The carrier is taken to be in its band, though many oxides trap holes by themselves. A host's atom between the sites, with an empty site beside it, has sometimes just swung aside by about 1 Å, with its bonds whole. A small v is a vacancy.", "notes_with_values_in_HSE06_unless_they_name_another_method": ["Some of these results are doubtful; see the notes after them."], "band_gap_eV": {"HSE06": 8.11, "DD-r²SCAN": 10.15, "HISS": 9.45, "r²SCAN": 7.15}, "level_above_valence_band_eV": {"HSE06": 6.83, "DD-r²SCAN": 8.09, "HISS": 7.63, "r²SCAN": 6.0}, "distance_between_the_minima_u½Å": {"HSE06": 3.13, "DD-r²SCAN": 3.37, "HISS": 3.22, "r²SCAN": 2.76}, "longest_move_of_an_atom_Å": {"HSE06": 0.29, "DD-r²SCAN": 0.29, "HISS": 0.28, "r²SCAN": 0.25}, "part_of_each_relaxation_energy_from_ions_beyond_the_cell_eV": 0.39, "states": [{"charge": 0, "net_spin_μB": 1, "structure_in_HSE06": "One La lies 0.53 Å from a 6-fold site of Al, with 9 O at 2.16 to 2.94 Å and 1 Cu at 2.78 Å. One Cu lies between the sites, with 6 O at 1.95 to 2.53 Å and 4 Al at 2.17 to 2.52 Å. Those two atoms are 2.78 Å apart. Of the host's other atoms, these have drawn apart: Al–O from 1.86 to 2.65 Å.", "relaxation_energy_eV": {"HSE06": 1.52, "DD-r²SCAN": 1.61, "HISS": 1.6, "r²SCAN": 1.42}, "phonon_energy_meV": {"HSE06": 32, "DD-r²SCAN": 32, "HISS": 33, "r²SCAN": 34}, "Huang_Rhys_factor": {"HSE06": 39.0, "DD-r²SCAN": 42.0, "HISS": 40.0, "r²SCAN": 34.0}}, {"charge": -1, "net_spin_μB": 0, "structure_in_HSE06": "One La lies 0.48 Å from a 6-fold site of Al, with 9 O at 2.17 to 3.05 Å and 1 Cu at 2.72 Å. One Cu lies between the sites, with 3 O at 1.99 to 2.05 Å and 4 Al at 2.16 to 2.42 Å. Those two atoms are 2.72 Å apart. Of the host's other atoms, these have drawn apart: Al–O from 1.86 to 2.87 Å.", "relaxation_energy_eV": {"HSE06": 1.4, "DD-r²SCAN": 1.58, "HISS": 1.58, "r²SCAN": 1.29}, "phonon_energy_meV": {"HSE06": 30, "DD-r²SCAN": 30, "HISS": 31, "r²SCAN": 33}, "Huang_Rhys_factor": {"HSE06": 37.0, "DD-r²SCAN": 44.0, "HISS": 42.0, "r²SCAN": 31.0}}], "electron_capture": {"reaction": "La_Al–Cu_i(0) + e⁻ → La_Al–Cu_i(-1)", "centre": "neutral", "energy_released_eV": {"HSE06": 1.28, "DD-r²SCAN": 2.06, "HISS": 1.82, "r²SCAN": 1.15}, "barrier_on_the_curves_eV": {"HSE06": 0.0, "DD-r²SCAN": 0.04, "HISS": 0.01, "r²SCAN": 0.0}, "Marcus's_barrier_eV": {"HSE06": 0.01, "DD-r²SCAN": 0.03, "HISS": 0.01, "r²SCAN": 0.01}, "emitted_light_eV": {"DD-r²SCAN": 0.48, "HISS": 0.24}, "absorbed_light_that_frees_the_carrier_eV": {"HSE06": 2.81, "DD-r²SCAN": 3.67, "HISS": 3.42, "r²SCAN": 2.56}, "direct_multiphonon_cross_section_at_300_K_cm²": {"HSE06": 9e-14, "DD-r²SCAN": 3.9e-14, "HISS": 7.6e-14, "r²SCAN": 6.9e-14}, "its_range_among_the_hybrids_in_decades": 0.4, "in_HSE06": {"coupling_eV_per_u½Å": 0.094, "coupling_taken_at": "La_Al–Cu_i(-1)", "Sommerfeld_factor_at_300_K": 1.0, "coefficient_at_300_K_cm³_per_s": 1.7e-06, "cross_section_cm²": {"150 K": 1.4e-13, "450 K": 6.5e-14}, "its_activation_energy_near_300_K_eV": -0.02}}, "hole_capture": {"reaction": "La_Al–Cu_i(-1) + h⁺ → La_Al–Cu_i(0)", "centre": "attractive", "energy_released_eV": {"HSE06": 6.83, "DD-r²SCAN": 8.09, "HISS": 7.63, "r²SCAN": 6.0}, "barrier_on_the_curves_eV": {"HSE06": "over 2.5", "DD-r²SCAN": "over 2.5", "HISS": "over 2.5", "r²SCAN": "over 2.5"}, "Marcus's_barrier_eV": {"HSE06": "over 2.5", "DD-r²SCAN": "over 2.5", "HISS": "over 2.5", "r²SCAN": "over 2.5"}, "emitted_light_eV": {"HSE06": 5.31, "DD-r²SCAN": 6.48, "HISS": 6.02, "r²SCAN": 4.59}, "its_width_at_0_K_eV": {"HSE06": 0.65, "DD-r²SCAN": 0.65, "HISS": 0.66, "r²SCAN": 0.65}, "absorbed_light_that_frees_the_carrier_eV": {"DD-r²SCAN": 9.67, "HISS": 9.21}, "doubts_on_the_cross_section": "In HSE06 the capture releases over three times its relaxation energy, where one vibration gives far too little, and other routes usually take over. An attractive centre often captures much faster through its hydrogen-like states.", "direct_multiphonon_cross_section_at_300_K_cm²": {"HSE06": "under 1e-24", "DD-r²SCAN": "under 1e-24", "HISS": "under 1e-24", "r²SCAN": "under 1e-24"}, "in_HSE06": {"coupling_eV_per_u½Å": 0.021, "coupling_taken_at": "La_Al–Cu_i(0)", "Sommerfeld_factor_at_300_K": 15.0}}, "agreement_between_methods": {"the_level_lies": {"in the gap's upper half": "HSE06, DD-r²SCAN, HISS and r²SCAN"}, "the_lower_barrier_on_the_curves_is": {"the electron's": "HSE06, DD-r²SCAN, HISS and r²SCAN"}, "the_electron's_capture_is": {"not inverted": "HSE06 and r²SCAN", "inverted": "DD-r²SCAN and HISS"}, "the_hole's_capture_is": {"inverted": "HSE06, DD-r²SCAN, HISS and r²SCAN"}, "range_of_λ_among_the_hybrids_as_percent_of_its_mean": 9}, "atoms_in_HSE06": {"orbital_that_takes_the_carrier": "By Löwdin's projections at x = 0.5 and one k-point, which can make like atoms differ, it has 24% on Al1 (mostly p), 21% on Cu1 (mostly s), 14% on La1 (mostly d) and 12% on O1 (mostly p), and 2% on the half of the atoms that is furthest from the defect.", "bonds_and_near_distances_that_change_most_Å_from_0_to_-1": ["O7–Cu1 2.398 → 2.648", "O6–Cu1 2.384 → 2.634", "O10–Al4 2.152 → 2.397", "O3–Al3 2.028 → 2.246", "Al1–O8 1.993 → 2.149", "O9–La1 2.945 → 3.046"], "columns": "atom | place at x = 0, in Å from the defect's middle | move to x = 1, in Å | moments at x = 0 and 1, in μB | Bader charges likewise", "nearest_atoms": ["La1 | 1.27 -0.45 0.33 | -0.06 0.00 -0.06 | 0.12 0.00 | 2.03 2.00", "Cu1 | -1.27 0.45 -0.33 | -0.08 -0.21 -0.01 | 0.24 0.00 | 0.05 -0.52", "O1 | -2.08 -1.01 0.68 | -0.15 -0.24 0.08 | 0.13 0.00 | -1.64 -1.69", "O2 | -2.75 0.85 -1.61 | 0.00 0.01 -0.03 | 0.00 0.00 | -1.67 -1.66", "O3 | -0.25 -0.58 -1.70 | 0.03 0.01 -0.06 | 0.02 0.00 | -1.61 -1.60", "O4 | 0.12 -2.24 0.68 | -0.04 -0.01 0.04 | 0.00 0.00 | -1.64 -1.65", "O5 | 3.41 -0.55 0.67 | -0.03 0.01 0.01 | 0.01 0.00 | -1.64 -1.65", "Al1 | -1.02 1.20 1.70 | 0.00 0.04 -0.15 | 0.17 0.00 | 2.47 2.40", "O6 | 0.54 1.55 0.76 | 0.08 0.04 0.00 | 0.08 0.00 | -1.65 -1.67", "Al2 | -1.04 0.94 -2.56 | 0.03 0.02 0.05 | 0.01 0.00 | 2.58 2.57", "O7 | -2.02 2.48 0.71 | -0.01 0.10 0.01 | 0.05 0.00 | -1.72 -1.74", "Al3 | -1.22 -2.05 -0.68 | -0.07 -0.12 0.09 | 0.01 0.00 | 2.58 2.58", "O8 | -0.29 -0.33 2.75 | 0.02 0.00 0.06 | 0.03 0.00 | -1.72 -1.73", "O9 | 2.25 0.91 2.75 | 0.02 0.01 0.03 | 0.00 0.00 | -1.72 -1.72", "Al4 | -1.14 -1.91 2.00 | 0.03 0.08 0.08 | 0.01 0.00 | 2.59 2.58", "O10 | -1.94 -3.34 0.60 | 0.00 -0.15 -0.04 | 0.00 0.00 | -1.71 -1.71"]}, "curves_in_HSE06": {"columns": "x | Q in u½Å | the cell's energy in eV above its own minimum, of La_Al–Cu_i(0) | of La_Al–Cu_i(-1). Brackets mark a point that the curve leaves out, as one charge's electrons are changing their state there or before it, and a dash one that wasn't obtained.", "points": ["-1.68 | -5.24 | 2.948 | –", "-1.07 | -3.35 | 1.306 | (2.970)", "-0.69 | -2.16 | 0.594 | (2.297)", "-0.34 | -1.07 | 0.147 | (1.655)", "0.00 | 0.00 | 0.000 | 1.002", "0.25 | 0.78 | 0.075 | 0.581", "0.50 | 1.56 | 0.295 | 0.261", "0.75 | 2.35 | 0.649 | 0.066", "1.00 | 3.13 | 1.130 | 0.000", "1.36 | 4.27 | 2.042 | 0.140", "1.76 | 5.49 | 3.288 | 0.601", "2.15 | 6.73 | 4.836 | 1.410", "2.55 | 7.98 | 6.741 | 2.629"]}, "host_crystal": {"primitive_cell_Å": ["-4.7596 0.0000 0.0000", "2.3798 -4.1219 0.0000", "-2.3798 1.3740 4.3321"], "supercell_matrix": [[-2, -3, -1], [0, 2, -1], [3, 0, -1]], "nearest_image_Å": 12.7, "means_over_directions_in_r²SCAN": {"optical_permittivity": 3.1, "static_permittivity": 10.1, "mean_longitudinal_optical_phonon_meV": 108}, "masses_of_one_band_and_valley_in_HSE06": {"electron": {"density_of_states": 0.38, "harmonic_mean": 0.38}, "hole": {"density_of_states": 2.1, "harmonic_mean": 0.9}}}, "notes_on_the_results": {"notes_with_values_in_HSE06_unless_they_name_another_method": ["La_Al–Cu_i(0) is never the lowest charge (a negative U), by at least 0.20 eV: +1 and -1 are equal at 6.93 eV from the valence band's edge.", "This La_Al–Cu_i(-1) lies 0.11 eV above the lowest that was found at that charge, and so is metastable. The level between the two charges' lowest states is at 6.73 eV from the valence band's edge."]}, "run_times": ["HSE06 relaxation and search for lower electronic states in our DFT code, 4 runs (191 atoms): 22 to 31 s each on one H100.", "HSE06 in our DFT code: both charges' relaxations, the points of both curves, and the searches for lower electronic states (191 atoms): 152 s on one H100.", "HSE06 relaxation of the perfect supercell, and band edges in the primitive cell, in our DFT code (190 atoms): 22 s on one H200.", "HSE06 electron–phonon couplings with the band edges in our DFT code (191 atoms): 117 s on one H100.", "DD-r²SCAN in our DFT code: both charges' relaxations, the points of both curves, and the searches for lower electronic states (191 atoms): 210 s on one H100.", "DD-r²SCAN relaxation of the perfect supercell, and band edges in the primitive cell, in our DFT code (190 atoms): 14 s on one H200.", "HISS in our DFT code: both charges' relaxations, the points of both curves, and the searches for lower electronic states (191 atoms): 280 s on one H100.", "HISS relaxation of the perfect supercell, and band edges in the primitive cell, in our DFT code (190 atoms): 28 s on one H200.", "r²SCAN in our DFT code: both charges' relaxations, the points of both curves, and the searches for lower electronic states (191 atoms): 581 s on 32 vCPUs (Intel Xeon 6975P-C).", "r²SCAN relaxation of the perfect supercell, and band edges in the primitive cell, in our DFT code (190 atoms): 12 s on 32 vCPUs (AMD EPYC)."]}